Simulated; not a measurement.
{"formula": "Ti2AgC", "space_group": "P6_3/mmc", "property": "Bader charges", "method": {"name": "r²SCAN, with Bader's analysis of the density", "program": "our DFT code", "known_error": "In our tests on over 100 crystals, our DFT code's and VASP's mean charges of an element differed by 0.01 e in the median, and by about 0.3 e at most, in perchlorates, where our DFT code's match a calculation with all the electrons."}, "notes": ["A Bader charge is not an oxidation state: in a salt it's usually smaller, and in an alloy it also counts how the atoms share the space.", "Our own script averages the atoms' charges, and gives any maximum of the density on a bond between two like atoms of a non-metal or metalloid to those atoms.", "Electrons between the atoms, as in an electride, count as an atom's unless the density has a maximum there."], "caution": "The crystal's structure or ground state is in some doubt; see the notes after the results.", "structure": {"cell": {"a": 3.042, "c": 14.092}, "sites": [["Ti", "4f", "1/3", "2/3", 0.582], ["Ag", "2c", "1/3", "2/3", 0.25], ["C", "2a", 0, 0, 0]], "relaxed_in": "r²SCAN", "starting_structure": "a calculated one, made by putting other elements into a structure from the Materials Project or the Crystallography Open Database and relaxing it with the learned potential PET-OMat"}, "values": {"mean_charges_e": {"Ti": 1.47, "Ag": -0.86, "C": -2.09}, "mean_basin_volumes_Å3": {"Ti": 10.2, "Ag": 23.0, "C": 13.1}}, "ground_state": {"method": "r²SCAN", "program": "our DFT code", "energy_above_hull_meV_per_atom": 55, "magnetic_order": "ferromagnetic", "kind_of_order_is_decided_in_this_method": false}, "notes_on_the_results": {"notes": ["The remaining notes are on the crystal's structure and ground state.", "The magnetic order is undecided, since a rougher run with opposed spins, which are slight within the atomic spheres, ended near or below parallel spins and wasn't followed up. DFT often gives a metal weak moments that the real one lacks, so this one's may not be real."]}, "run_times": {"this_property": ["Our DFT code, r²SCAN single point with Bader charges (8 atoms, 1,024 k-points, spin-polarised): 94 s on 4 vCPUs (Intel Xeon)."]}}